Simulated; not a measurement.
{"material": "amorphous Y₃₅Al₂₅Zr₂₃Hf₁₇ oxide", "family": "amorphous high-κ oxides", "design": {"base": "Y", "second": "Zr", "second_percent": 23, "third": "Al", "third_percent": 25, "fourth": "Hf", "fourth_percent": 17, "nitrogen": 0}, "nominal_atomic_percent": {"Al": 9.26, "Hf": 6.3, "O": 62.96, "Y": 12.96, "Zr": 8.52}, "method": "One cell of this glass, which learned potentials quenched from the melt and DFT then relaxed. One cell's values scatter about the glass's. Springs kept the hot anions from pairing. So fast a quench leaves more disorder than a real glass has, and the composition may really crystallise or unmix. VASP then calculated the cells in r²SCAN+rVV10 at one k-point, without spin. A cell counts as relaxed if no force is over 0.15 eV/Å. A learned potential proposes how the ions follow a strain or a field, and directions in which it slides are pinned. That can leave one cell's modulus a fifth too high. The moduli are Voigt's averages, an upper bound. Neighbours are counted within 1.32 times the cation's usual distance to its three nearest anions, and their means are over the cations. The mean bond length averages each kind of bond's median. The formation energy is from the elements' crystals and molecules, whose runs had their own cutoff and k-meshes, with no correction. The electrons' responses are plain r²SCAN's. The spectrum is of independent electrons on a finer mesh, with the empty bands raised by HSE06's shift. Tauc's line is fitted where α is 30,000 to 200,000 per cm, and no gap is given where it ends well below the cells' lowest transitions. The index is at 633 nm, from ε∞ in a finite field, with that spectrum's dispersion.", "check_against_measurements": {"summary": "Against measurements on dense films and bulk glasses of oxides and oxynitrides, this method's mean error, and its root-mean-square error in a change, were: density 1% low and 5% (45 cases); Young's modulus 18% low and 21% (29 cases); index 1% high and 3% (34 cases); dielectric constant κ 3% low and 37% (76 cases); Tauc gap 13% low and 23% (31 cases, and 1 with no value). Over amorphous materials of all sorts, they were 1% high and 2% for 50 bond lengths, and 1% high and 13% for 53 coordination numbers. No formation energy or thermal conductivity was compared.", "properties": {"density": {"bar": "met", "least_change_taken_as_resolved": "12%"}, "Young's modulus": {"bar": "missed, with an error in a change of 21% (23% among films), against a bar of 11% and 64% for predicting no change", "least_change_taken_as_resolved": "26%"}, "refractive index": {"bar": "missed, with an error in a change of 4.1% among films, against a bar of 3.5% and 19% for predicting no change", "least_change_taken_as_resolved": "7%"}, "dielectric constant κ": {"bar": "missed, with an error in a change of 37% (45% among films), against a bar of 15% and 90% for predicting no change", "least_change_taken_as_resolved": "57%"}, "Tauc gap": {"bar": "missed, with an error in a change of 23%, against a bar of 9% and 39% for predicting no change", "least_change_taken_as_resolved": "26%"}, "mean bond length": {"bar": "missed, with an error in a change of 2.7% among films, against a bar of 2% and 22% for predicting no change", "least_change_taken_as_resolved": "4%"}, "mean coordination number": {"bar": "missed, with an error in a change of 13% (15% among films), against a bar of 10% and 69% for predicting no change", "least_change_taken_as_resolved": "17%"}}}, "atoms_in_the_cell": {"Al": 9, "Hf": 6, "O": 63, "Y": 13, "Zr": 9}, "density_g_per_cm3": 5.461, "youngs_modulus_gpa": 133.53, "mean_coordination": 5.946, "mean_bond_length_angstrom": 2.12, "formation_energy_ev_per_atom": -3.649, "static_dielectric_constant": 16.721, "refractive_index": 1.963, "tauc_gap_ev": 5.75, "bulk_modulus_gpa": 112.322, "shear_modulus_gpa": 51.284, "electronic_dielectric_constant": 3.749, "hse06_gap_between_levels_at_gamma_ev": 5.504, "failures": [], "structure_from_the_learned_potential": {"cubic_cell_side_angstrom": 10.988, "positions_angstrom": {"Al": [[1.074, 9.697, 7.812], [1.468, 9.454, 4.839], [3.293, 2.775, 10.257], [7.272, 10.587, 5.955], [2.544, 10.982, 9.443], [2.207, 1.752, 4.486], [0.095, 2.584, 2.785], [1.545, 2.046, 7.649], [6.213, 4.225, 9.823]], "Hf": [[5.336, 3.566, 3.588], [5.657, 1.293, 8.487], [5.573, 6.133, 1.43], [8.389, 5.185, 3.975], [2.189, 4.621, 1.943], [3.702, 3.896, 6.924]], "O": [[1.97, 0.016, 4.13], [4.266, 10.458, 2.246], [1.6, 5.23, 3.882], [8.59, 1.789, 0.91], [7.077, 3.485, 4.69], [5.076, 5.365, 10.59], [7.773, 8.631, 9.173], [4.412, 4.576, 5.118], [5.036, 2.735, 10.086], [10.869, 8.679, 4.676], [7.331, 6.929, 0.319], [7.027, 3.898, 0.405], [7.981, 9.033, 6.338], [7.438, 6.09, 5.619], [10.302, 9.384, 9.828], [2.226, 8.063, 4.019], [0.018, 1.008, 1.944], [4.764, 5.111, 8.086], [2.688, 3.009, 8.599], [6.273, 10.763, 7.396], [2.054, 2.562, 2.875], [0.221, 3.161, 7.727], [7.318, 0.467, 4.412], [6.611, 5.271, 2.961], [2.69, 1.168, 10.733], [8.358, 7.721, 3.913], [2.17, 9.481, 6.459], [9.232, 0.705, 9.404], [5.522, 9.782, 5.064], [8.682, 0.66, 6.774], [9.583, 6.725, 7.619], [9.216, 5.96, 2.246], [10.511, 9.254, 7.185], [10.25, 8.472, 1.567], [3.903, 0.293, 8.404], [5.283, 2.649, 7.008], [9.865, 3.561, 9.876], [0.218, 2.296, 4.596], [4.406, 7.613, 0.338], [2.181, 5.274, 6.535], [2.063, 9.308, 9.236], [2.315, 2.416, 6.125], [6.155, 8.039, 2.299], [4.423, 7.422, 6.002], [2.053, 6.517, 9.45], [4.319, 6.658, 3.264], [7.862, 9.785, 1.028], [1.75, 6.574, 1.507], [8.958, 3.514, 6.531], [10.133, 5.928, 4.893], [6.196, 0.32, 10.274], [2.368, 4.044, 10.959], [7.326, 5.322, 8.89], [4.184, 1.806, 4.301], [1.189, 0.483, 8.276], [0.307, 3.919, 1.593], [5.96, 1.911, 2.407], [9.355, 3.436, 3.242], [4.273, 4.384, 2.061], [10.26, 6.185, 10.406], [1.831, 9.488, 1.077], [7.214, 2.768, 8.812], [4.933, 8.302, 8.831]], "Y": [[6.89, 4.394, 6.846], [8.804, 2.001, 4.899], [6.191, 9.069, 10.666], [9.209, 4.136, 0.904], [6.153, 7.614, 4.52], [3.409, 8.389, 2.113], [0.795, 8.009, 10.77], [0.775, 4.706, 9.519], [2.147, 0.453, 1.809], [0.352, 4.278, 5.699], [0.174, 7.043, 3.099], [4.392, 9.406, 7.048], [9.707, 10.823, 0.559]], "Zr": [[8.616, 6.755, 9.349], [3.136, 6.37, 4.916], [8.302, 7.963, 1.882], [9.224, 2.447, 8.382], [6.728, 1.867, 0.555], [4.033, 6.641, 9.412], [9.452, 7.763, 5.864], [5.34, 0.31, 3.662], [9.004, 9.996, 8.306]]}}, "structure_relaxed_by_dft": {"cubic_cell_side_angstrom": 10.934, "positions_angstrom": {"Al": [[0.845, 9.588, 8.0], [1.437, 9.408, 4.905], [3.297, 2.73, 10.215], [7.078, 10.529, 5.904], [2.556, 10.916, 9.402], [2.155, 1.749, 4.466], [0.078, 2.579, 2.73], [1.528, 1.982, 7.634], [6.142, 4.226, 9.702]], "Hf": [[5.335, 3.574, 3.579], [5.66, 1.277, 8.441], [5.559, 6.109, 1.441], [8.374, 5.178, 3.958], [2.184, 4.577, 1.941], [3.69, 3.806, 6.901]], "O": [[2.004, 10.927, 4.158], [4.259, 10.41, 2.201], [1.604, 5.195, 3.875], [8.584, 1.782, 0.907], [7.072, 3.462, 4.656], [5.05, 5.334, 10.573], [7.809, 8.625, 9.221], [4.467, 4.573, 5.156], [5.027, 2.7, 10.021], [10.792, 8.687, 4.547], [7.306, 6.875, 0.337], [6.999, 3.865, 0.33], [7.806, 8.956, 6.203], [7.387, 6.066, 5.572], [10.511, 9.344, 9.46], [2.237, 8.025, 4.078], [0.012, 0.984, 1.919], [4.809, 4.935, 8.139], [2.648, 2.979, 8.582], [6.315, 10.602, 7.506], [2.017, 2.559, 2.837], [0.216, 3.116, 7.687], [7.226, 0.442, 4.353], [6.637, 5.184, 2.88], [2.711, 1.132, 10.714], [8.32, 7.679, 3.878], [1.995, 9.373, 6.573], [9.145, 0.675, 9.324], [5.392, 9.837, 5.146], [8.522, 0.696, 6.702], [9.571, 6.78, 7.565], [9.222, 5.967, 2.239], [10.326, 9.365, 6.971], [10.197, 8.453, 1.429], [3.865, 0.369, 8.323], [5.264, 2.547, 6.893], [9.776, 3.549, 9.797], [0.234, 2.255, 4.557], [4.365, 7.576, 0.349], [2.196, 5.208, 6.526], [2.203, 9.222, 9.205], [2.302, 2.363, 6.116], [6.124, 8.035, 2.3], [4.4, 7.385, 6.055], [2.053, 6.429, 9.398], [4.359, 6.632, 3.315], [7.845, 9.772, 1.023], [1.786, 6.551, 1.516], [8.951, 3.518, 6.44], [10.107, 5.944, 4.873], [6.149, 0.322, 10.247], [2.411, 4.015, 10.922], [7.307, 5.332, 8.818], [4.105, 1.878, 4.24], [1.145, 0.464, 8.34], [0.3, 3.9, 1.512], [5.941, 1.929, 2.416], [9.356, 3.446, 3.225], [4.249, 4.389, 2.079], [10.228, 6.131, 10.363], [1.821, 9.416, 1.114], [7.164, 2.79, 8.687], [4.981, 8.233, 8.812]], "Y": [[6.838, 4.36, 6.781], [8.751, 1.954, 4.819], [6.137, 9.049, 10.653], [9.141, 4.182, 0.868], [6.146, 7.662, 4.586], [3.415, 8.338, 2.158], [0.87, 7.932, 10.709], [0.79, 4.619, 9.502], [2.141, 0.434, 1.819], [0.331, 4.251, 5.674], [0.198, 7.032, 3.06], [4.229, 9.343, 7.117], [9.7, 10.763, 0.502]], "Zr": [[8.609, 6.733, 9.291], [3.137, 6.324, 4.94], [8.264, 7.938, 1.862], [9.177, 2.438, 8.295], [6.711, 1.866, 0.563], [4.033, 6.595, 9.381], [9.404, 7.787, 5.787], [5.248, 0.352, 3.649], [8.819, 9.996, 8.146]]}}, "run_times": ["melt and quench on the learned potential PET-MAD-S 1.6 (with VASP's single points, to correct its pressure), 6 runs (97 to 100 atoms): 4,415 to 8,133 s each on 4 vCPUs (AMD EPYC).", "r²SCAN+rVV10 relaxation in VASP, 6 runs (97 to 100 atoms): 164 to 523 s each on 16 vCPUs (AMD EPYC, Intel Xeon).", "r²SCAN response to a field in VASP, 4 runs (97 to 100 atoms): 759 to 1,143 s each on 16 vCPUs (AMD EPYC, Intel Xeon).", "r²SCAN+rVV10 force constants in VASP, 4 runs (97 to 100 atoms): 257 to 779 s each on 16 vCPUs (AMD EPYC, Intel Xeon).", "r²SCAN+rVV10 elastic constants in VASP, 6 runs (97 to 100 atoms): 612 to 1,409 s each on 16 vCPUs (AMD EPYC, Intel Xeon).", "HSE06 levels in VASP, 4 runs (97 to 100 atoms): 126 to 262 s each on 16 vCPUs (AMD EPYC, Intel Xeon).", "r²SCAN optical spectrum in VASP, 4 runs (97 to 100 atoms): 377 to 859 s each on 16 vCPUs (AMD EPYC, Intel Xeon)."]}